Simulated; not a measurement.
{"material": "amorphous SiO₂/largely crystalline HfO₂ with an oxide layer of 50% Gd and 50% Ho", "family": "dipole layers between amorphous silica and largely crystalline hafnia", "design": {"dopant": "Ho", "codopant": "Gd", "share": 50}, "added_cations_1e14_per_cm2": {"Gd": 3.63, "Ho": 3.63}, "method": "Learned potentials made this structure. NEP89 quenched the two films, and PET-MAD relaxed them, and then, with every mass set to 25 u, melted the middle of the stack at 5000 K, held it at 3200 K for 4.5 ps, cooled it to 1400 K in 9 ps and then to 100 K, and relaxed it. r²SCAN in VASP at 420 eV (PAW, Γ point, dipole correction) then relaxed it for up to 12 steps, towards 0.12 eV/Å. Atoms tagged 0 stayed where the potentials put them, and those tagged 2 moved as one body. A threshold shift is the vacuum step of a blank, which is the same stack with a layer of HfO₂, less this stack's. The learned potential is poor for open 4f shells, so it melted Y in place of Gd, and only the DFT relaxation tells the two apart. There Gd is trivalent, with its 4f electrons held in the core, so their levels are left out of the gap. The learned potential is poor for open 4f shells, so it melted Y in place of Ho, and only the DFT relaxation tells the two apart. There Ho is trivalent, with its 4f electrons held in the core, so their levels are left out of the gap. Our DFT code has no PAW file of Eu, Gd or Yb with 4f in the core, so VASP calculated these cells. The undoped ones are our DFT code's.", "check_against_measurements": "This method missed its check: for six elements, differences between mean shifts were 0.32 V off, where 0.25 was allowed and predicting no change gives 0.44. That supports a large change's direction, and not its size. The other quantities are unchecked. Measured with Gd alone, in other stacks: about −0.35 V from a cap of unknown dose, though +0.11 V without the gate's silicon overlayer (Caraveo-Frescas et al., Applied Physics Letters, 2012). No measured shift was compared for Ho.", "limits": "There is no silicon channel, gate metal or fixed charge, and the layer was put at the interface by hand. The potentials have no explicit long-range electrostatics. PET-MAD's energies favour large dipoles more than r²SCAN's do, so it probably exaggerates differences between layers. The slab's free faces can set its gap. The melt's height is fixed by an assumed volume for each oxide, which the added thickness mostly repeats.", "note": "This is one small glass. Its step scatters from glass to glass by 0.6 to 1.2 V, depending on the layer, so only the mean of many is a prediction. A state's shares are of its weight inside VASP's PAW spheres, and another division would give other shares.", "caution": "Some of these results are doubtful; see the notes after them.", "zero_of_the_shifts": "The blank only adds HfO₂ to HfO₂, which should shift nothing, yet its vacuum step lies 0.26 ± 0.05 V from that of the stack with no layer, for an unknown cause. So the zero of these shifts is unsure by about that much, and those from the blank were mostly more negative than the measured ones.", "threshold_shift_of_all_cells_V": {"mean": -0.358, "standard_error": 0.07, "cells": 127, "mean_from_the_stack_with_no_layer": -0.099}, "r2SCAN": {"vacuum_step_hafnia_less_silica_eV": -1.596, "slab_gap_eV": 3.465, "highest_filled_state_shares": {"O": 0.93, "Si": 0.0, "Hf": 0.0, "Ho": 0.02, "Gd": 0.05}, "lowest_empty_state_shares": {"O": 0.14, "Si": 0.0, "Hf": 0.86, "Ho": 0.0, "Gd": 0.0}, "threshold_shift_V": 0.589, "largest_force_left_eV_per_angstrom": 0.177, "dopants": {"Gd": {"effective_coordination_number": 4.66, "oxygen_bond_angstrom": 2.228, "share_of_its_oxygens_on_Si": 0.72, "share_of_its_oxygens_on_Hf": 0.33}, "Ho": {"effective_coordination_number": 5.98, "oxygen_bond_angstrom": 2.291, "share_of_its_oxygens_on_Si": 0.5, "share_of_its_oxygens_on_Hf": 0.5}}, "Si_O_Si_bridges": 37, "oxygens_on_one_Si": 21, "O_O_bonds": 0}, "structure_from_the_learned_potentials": {"cell_angstrom": [10.5, 10.5, 29.0], "elements": "O Si O Si O O O O O O Si O Si O O O O Si O Si O O O Si O O Si O O O O Si Si Si O O Si O Si O O O O O O O Si Si Si O Si O Si Si O Si O O O O Si O Si Si O O O O O O Si O O Hf O O Hf Hf Hf Hf O Hf O O Hf O Hf Hf Hf Hf O Hf O O O Hf O O Hf Hf O O O O O O O O O O O Hf Hf O O O O O Hf O Hf Hf O Hf Hf O O O Hf O O O O O O O Hf O O O O O O O O O Ho O O O O O Ho O Gd Gd Gd Ho O O Gd O Ho O", "tags": "01110011101001001010010001100110000011100011000111010000011110111111101121121222211212222111122112211222212212121121222121121112222112111112121111111111111111111111", "positions_angstrom": [[3.092, 1.121, 7.499], [1.469, 0.792, 10.758], [5.371, 5.994, 9.52], [7.738, 8.786, 11.128], [2.183, 6.984, 5.707], [3.866, 6.94, 7.748], [1.645, 2.07, 9.674], [4.447, 3.674, 11.274], [2.379, 0.848, 12.041], [9.058, 6.115, 8.417], [4.478, 7.635, 16.328], [5.565, 9.463, 7.34], [1.804, 0.98, 8.464], [10.42, 4.326, 9.092], [3.583, 2.873, 5.685], [0.832, 9.074, 6.346], [9.863, 0.319, 13.636], [8.568, 6.41, 6.906], [1.857, 10.219, 9.533], [7.041, 9.083, 7.902], [3.903, 4.361, 7.982], [0.299, 6.705, 13.36], [1.005, 6.893, 8.019], [4.42, 4.039, 6.467], [9.868, 6.897, 6.017], [9.046, 7.843, 11.5], [6.425, 1.408, 15.102], [9.535, 0.22, 5.338], [8.294, 2.97, 7.967], [3.249, 8.708, 16.282], [6.602, 8.029, 12.002], [8.001, 0.454, 5.871], [0.483, 0.132, 6.073], [3.167, 1.306, 5.894], [6.786, 10.088, 5.133], [8.024, 4.979, 6.284], [3.396, 4.894, 11.468], [6.942, 4.195, 12.853], [8.526, 3.885, 12.82], [7.524, 7.674, 7.148], [7.779, 2.079, 5.692], [0.487, 0.898, 7.519], [7.32, 8.897, 9.522], [2.213, 6.501, 18.257], [7.997, 10.326, 7.4], [5.934, 3.531, 6.674], [3.774, 6.914, 6.104], [8.802, 4.084, 9.054], [2.441, 10.115, 16.31], [2.158, 4.335, 12.362], [7.532, 3.424, 6.616], [4.249, 5.913, 12.47], [3.947, 5.738, 8.855], [5.308, 9.598, 5.743], [4.627, 8.132, 5.392], [0.841, 7.464, 6.495], [4.285, 0.281, 5.326], [7.732, 4.371, 10.116], [5.246, 1.514, 14.044], [10.388, 0.633, 11.081], [9.266, 0.794, 12.214], [4.343, 5.45, 5.64], [0.152, 5.982, 9.069], [8.692, 3.266, 15.67], [9.16, 5.188, 12.05], [0.377, 6.479, 10.561], [8.808, 2.371, 12.269], [2.858, 5.58, 10.055], [8.038, 10.272, 11.772], [1.712, 0.873, 5.261], [10.012, 6.581, 11.951], [8.498, 4.548, 16.662], [3.547, 3.139, 21.861], [9.571, 10.417, 15.508], [7.21, 2.852, 15.102], [8.747, 8.385, 23.815], [3.644, 6.617, 19.667], [10.044, 3.134, 23.443], [2.133, 8.386, 22.342], [4.796, 3.134, 23.445], [6.268, 10.134, 22.053], [6.45, 1.154, 18.496], [5.439, 4.31, 16.685], [8.796, 6.633, 21.857], [9.012, 10.126, 19.756], [8.747, 1.387, 23.815], [10.044, 6.634, 23.443], [10.045, 10.133, 23.444], [7.381, 1.384, 22.339], [0.87, 5.024, 17.956], [2.402, 8.485, 20.049], [3.64, 3.281, 19.803], [4.861, 1.673, 19.603], [8.796, 10.133, 21.858], [3.498, 8.387, 23.818], [6.304, 8.402, 18.522], [10.087, 8.359, 19.847], [3.498, 4.891, 23.819], [2.132, 4.887, 22.343], [6.616, 4.804, 18.159], [9.29, 4.01, 14.301], [0.688, 4.884, 23.865], [3.498, 1.388, 23.818], [8.747, 4.886, 23.816], [1.019, 6.636, 22.054], [5.745, 1.457, 16.602], [8.798, 3.135, 21.857], [5.941, 8.384, 23.863], [10.288, 10.413, 18.133], [6.269, 3.134, 22.054], [0.933, 9.61, 15.995], [4.795, 10.134, 23.444], [0.991, 1.471, 18.672], [7.595, 8.399, 20.19], [5.94, 1.384, 23.866], [7.437, 6.665, 18.223], [1.018, 3.135, 22.056], [1.019, 10.136, 22.055], [7.382, 4.884, 22.34], [7.619, 1.244, 20.224], [2.131, 1.386, 22.344], [8.947, 6.658, 19.669], [10.466, 3.116, 18.23], [7.381, 8.385, 22.34], [3.718, 10.081, 19.747], [2.548, 3.092, 18.078], [7.453, 0.175, 14.985], [3.547, 10.136, 21.86], [4.795, 6.634, 23.443], [6.268, 6.634, 22.053], [3.547, 6.637, 21.859], [7.65, 4.879, 20.159], [7.659, 10.02, 18.186], [0.689, 8.385, 23.867], [7.455, 2.973, 18.4], [2.377, 1.361, 20.199], [9.021, 3.22, 19.759], [4.912, 4.827, 19.403], [0.972, 5.201, 15.961], [0.689, 1.384, 23.867], [3.626, 3.832, 14.567], [5.94, 4.883, 23.865], [4.904, 8.274, 20.034], [5.109, 10.05, 18.333], [2.437, 4.893, 20.252], [9.436, 1.901, 16.069], [5.721, 4.939, 14.575], [5.892, 8.421, 16.203], [2.847, 0.929, 15.552], [10.098, 6.673, 17.761], [4.169, 6.554, 15.19], [10.136, 1.443, 20.137], [2.295, 5.606, 14.156], [4.723, 7.044, 17.853], [7.028, 8.497, 14.315], [6.327, 5.706, 11.301], [3.876, 2.679, 16.311], [0.978, 8.396, 18.199], [7.354, 6.4, 14.584], [10.138, 5.009, 19.742], [3.64, 2.361, 12.814], [2.428, 10.424, 17.993], [9.416, 6.31, 15.442], [8.953, 8.51, 15.359]]}, "structure_after_r2SCAN": {"cell_angstrom": [10.5, 10.5, 29.0], "elements": "O Si O Si O O O O O O Si O Si O O O O Si O Si O O O Si O O Si O O O O Si Si Si O O Si O Si O O O O O O O Si Si Si O Si O Si Si O Si O O O O Si O Si Si O O O O O O Si O O Hf O O Hf Hf Hf Hf O Hf O O Hf O Hf Hf Hf Hf O Hf O O O Hf O O Hf Hf O O O O O O O O O O O Hf Hf O O O O O Hf O Hf Hf O Hf Hf O O O Hf O O O O O O O Hf O O O O O O O O O Ho O O O O O Ho O Gd Gd Gd Ho O O Gd O Ho O", "tags": "01110011101001001010010001100110000011100011000111010000011110111111101121121222211212222111122112211222212212121121222121121112222112111112121111111111111111111111", "positions_angstrom": [[3.092, 1.121, 7.499], [1.296, 0.668, 10.716], [5.374, 5.955, 9.513], [7.58, 8.981, 11.115], [2.183, 6.984, 5.707], [3.866, 6.94, 7.748], [1.596, 2.004, 9.72], [3.962, 3.457, 11.25], [2.093, 0.624, 12.068], [9.058, 6.115, 8.417], [4.035, 7.759, 16.183], [5.565, 9.463, 7.34], [1.804, 0.98, 8.464], [10.429, 4.366, 9.149], [3.583, 2.873, 5.685], [0.832, 9.074, 6.346], [9.603, 0.5, 13.599], [8.568, 6.41, 6.906], [1.754, 10.158, 9.475], [7.041, 9.083, 7.902], [3.903, 4.361, 7.982], [0.03, 6.862, 13.393], [1.005, 6.893, 8.019], [4.42, 4.039, 6.467], [9.868, 6.897, 6.017], [8.846, 7.994, 11.516], [6.09, 1.55, 14.949], [9.535, 0.22, 5.338], [8.294, 2.97, 7.967], [2.823, 8.848, 16.208], [6.388, 8.278, 11.945], [8.001, 0.454, 5.871], [0.483, 0.132, 6.073], [3.167, 1.306, 5.894], [6.786, 10.088, 5.133], [8.024, 4.979, 6.284], [3.27, 4.894, 11.451], [6.737, 4.254, 12.721], [8.323, 4.003, 12.714], [7.524, 7.674, 7.148], [7.779, 2.079, 5.692], [0.487, 0.898, 7.519], [7.256, 8.937, 9.507], [1.738, 6.713, 18.088], [7.997, 10.326, 7.4], [5.934, 3.531, 6.674], [3.774, 6.914, 6.104], [8.809, 4.082, 9.061], [2.041, 10.27, 16.145], [1.904, 4.682, 12.325], [7.532, 3.424, 6.616], [4.366, 5.779, 12.353], [3.947, 5.738, 8.855], [5.308, 9.598, 5.743], [4.627, 8.132, 5.392], [0.841, 7.464, 6.495], [4.285, 0.281, 5.326], [7.724, 4.392, 10.103], [4.983, 1.582, 13.828], [10.194, 0.637, 10.985], [9.104, 0.941, 12.129], [4.343, 5.45, 5.64], [0.14, 6.026, 9.095], [8.335, 3.42, 15.583], [8.9, 5.404, 12.05], [0.223, 6.62, 10.575], [8.746, 2.541, 12.132], [2.824, 5.638, 10.027], [7.833, 10.482, 11.696], [1.712, 0.873, 5.261], [9.83, 6.747, 11.943], [8.103, 4.712, 16.553], [3.024, 3.327, 21.668], [9.174, 10.56, 15.442], [6.866, 2.993, 14.986], [8.224, 8.574, 23.623], [3.151, 6.793, 19.48], [9.521, 3.323, 23.251], [1.61, 8.575, 22.15], [4.273, 3.323, 23.252], [5.745, 10.323, 21.86], [5.97, 1.342, 18.33], [5.042, 4.481, 16.498], [8.273, 6.822, 21.665], [8.509, 10.299, 19.571], [8.224, 1.576, 23.622], [9.521, 6.822, 23.25], [9.522, 10.322, 23.252], [6.858, 1.573, 22.147], [0.413, 5.181, 17.906], [1.874, 8.694, 19.857], [3.082, 3.478, 19.638], [4.322, 1.984, 19.247], [8.273, 10.322, 21.665], [2.975, 8.576, 23.626], [5.807, 8.584, 18.364], [9.573, 8.554, 19.648], [2.975, 5.08, 23.627], [1.609, 5.076, 22.151], [6.107, 5.003, 18.013], [9.004, 4.131, 14.232], [0.165, 5.073, 23.673], [2.975, 1.576, 23.625], [8.224, 5.075, 23.623], [0.496, 6.825, 21.862], [5.36, 1.578, 16.42], [8.275, 3.323, 21.664], [5.418, 8.572, 23.671], [9.785, 10.582, 17.925], [5.746, 3.323, 21.862], [0.535, 9.758, 15.859], [4.272, 10.322, 23.252], [0.454, 1.657, 18.488], [7.081, 8.587, 20.022], [5.417, 1.573, 23.673], [6.947, 6.851, 18.065], [0.495, 3.323, 21.863], [0.496, 10.325, 21.863], [6.859, 5.073, 22.147], [7.094, 1.422, 20.056], [1.608, 1.574, 22.151], [8.446, 6.851, 19.491], [9.95, 3.314, 18.137], [6.858, 8.574, 22.148], [3.175, 10.25, 19.567], [1.97, 3.328, 17.937], [7.135, 0.322, 14.899], [3.024, 10.324, 21.667], [4.272, 6.822, 23.251], [5.745, 6.823, 21.86], [3.024, 6.826, 21.667], [7.129, 5.071, 19.993], [7.165, 10.196, 18.024], [0.166, 8.574, 23.675], [6.95, 3.167, 18.252], [1.855, 1.551, 20.019], [8.501, 3.412, 19.594], [4.368, 5.005, 19.231], [0.541, 5.312, 15.918], [0.166, 1.572, 23.675], [3.21, 3.929, 14.518], [5.417, 5.072, 23.673], [4.369, 8.438, 19.85], [4.638, 10.251, 18.244], [1.876, 5.096, 20.058], [9.084, 2.052, 16.001], [5.347, 5.008, 14.319], [5.434, 8.586, 16.109], [2.514, 1.047, 15.347], [9.633, 6.835, 17.634], [3.75, 6.708, 15.012], [9.612, 1.595, 19.947], [1.882, 5.695, 14.195], [4.275, 7.153, 17.699], [6.624, 8.638, 14.227], [6.438, 5.971, 11.276], [3.465, 2.832, 16.298], [0.474, 8.559, 18.007], [6.956, 6.502, 14.442], [9.606, 5.2, 19.618], [3.176, 2.291, 12.846], [1.966, 10.658, 17.812], [9.005, 6.445, 15.35], [8.572, 8.639, 15.281]]}, "notes_on_the_results": {"known_limit": "Where our DFT code holds a lanthanide's 4f shell in the core, it uses pslibrary's PAW files with an added f projector. That projector was set by agreement with VASP, so a repeat in VASP isn't wholly independent. "}, "run_times": ["melt and quench of 2 cells with the learned potential PET-MAD, 64 runs (164 atoms): 2,110 to 5,670 s each on 4 vCPUs (AMD EPYC, Intel Xeon).", "r²SCAN relaxation in VASP, 128 runs (164 atoms): 1,532 to 10,243 s each on 16 vCPUs (AMD EPYC, Intel Xeon).", "HSE06 single point in VASP, 4 runs (164 atoms): 1,679 to 2,540 s each on 16 vCPUs (AMD EPYC, Intel Xeon)."]}